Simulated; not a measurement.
{"material": "amorphous SiO₂/largely crystalline HfO₂ with an oxide layer of 75% Ti and 25% Ta", "family": "dipole layers between amorphous silica and largely crystalline hafnia", "design": {"dopant": "Ti", "codopant": "Ta", "share": 25}, "added_cations_1e14_per_cm2": {"Ta": 1.81, "Ti": 5.44}, "method": "Learned potentials made this structure. NEP89 quenched the two films, and PET-MAD relaxed them, and then, with every mass set to 25 u, melted the middle of the stack at 5000 K, held it at 3200 K for 4.5 ps, cooled it to 1400 K in 9 ps and then to 100 K, and relaxed it. r²SCAN at 500 eV (PAW, Γ point, dipole correction) then relaxed it for up to 12 steps, towards 0.12 eV/Å. Atoms tagged 0 stayed where the potentials put them, and those tagged 2 moved as one body. The undoped stacks' and crystalline oxides' values were calculated beforehand in the DFT code, with the same PAW files. A threshold shift is the vacuum step of a blank, which is the same stack with a layer of HfO₂, less this stack's.", "check_against_measurements": "This method missed its check: for six elements, differences between mean shifts were 0.32 V off, where 0.25 was allowed and predicting no change gives 0.44. That supports a large change's direction, and not its size. The other quantities are unchecked. Measured with Ti alone, in other stacks: about +0.25 V for 1 nm of its oxide (Maeng et al., Applied Physics Letters 96, 082905, 2010).", "limits": "There is no silicon channel, gate metal or fixed charge, and the layer was put at the interface by hand. The potentials have no explicit long-range electrostatics. PET-MAD's energies favour large dipoles more than r²SCAN's do, so it probably exaggerates differences between layers. The slab's free faces can set its gap. The melt's height is fixed by an assumed volume for each oxide, which the added thickness mostly repeats.", "note": "This is one small glass. Its step scatters from glass to glass by 0.6 to 1.2 V, depending on the layer, so only the mean of many is a prediction. A state's shares are as the DFT code divides it among the atoms, and another division would give other shares.", "zero_of_the_shifts": "The blank only adds HfO₂ to HfO₂, which should shift nothing, yet its vacuum step lies 0.26 ± 0.05 V from that of the stack with no layer, for an unknown cause. So the zero of these shifts is unsure by about that much, and those from the blank were mostly more negative than the measured ones.", "threshold_shift_of_all_cells_V": {"mean": -0.002, "standard_error": 0.066, "cells": 128, "mean_from_the_stack_with_no_layer": 0.263}, "r2SCAN": {"vacuum_step_hafnia_less_silica_eV": -1.658, "slab_gap_eV": 3.292, "highest_filled_state_shares": {"Si": 0.0, "O": 0.96, "Hf": 0.03, "Ti": 0.01, "Ta": 0.0}, "lowest_empty_state_shares": {"Si": 0.01, "O": 0.2, "Hf": 0.01, "Ti": 0.76, "Ta": 0.02}, "threshold_shift_V": 0.806, "largest_force_left_eV_per_angstrom": 0.105, "dopants": {"Ta": {"effective_coordination_number": 4.46, "oxygen_bond_angstrom": 1.915, "share_of_its_oxygens_on_Si": 0.4, "share_of_its_oxygens_on_Hf": 0.2}, "Ti": {"effective_coordination_number": 4.43, "oxygen_bond_angstrom": 1.876, "share_of_its_oxygens_on_Si": 0.3, "share_of_its_oxygens_on_Hf": 0.3}}, "Si_O_Si_bridges": 41, "oxygens_on_one_Si": 14, "O_O_bonds": 0}, "structure_from_the_learned_potentials": {"cell_angstrom": [10.5, 10.5, 29.0], "elements": "Si O Si O O O O O O Si O O O O Si Si O Si O Si O O O O Si O Si Si O O Si O O Si Si Si O O O Si O Si O O O Si Si Si Si O O O O O O O O O O O Si Si O O Si O O Si O O O O O O O Hf Hf O O Hf O O O Hf O O Hf O Hf O O Hf O Hf O O Hf Hf O O Hf O O Hf O O O O Hf Hf Hf O O O O O Hf O Hf O O O O O O O O Hf Hf O O O Hf Hf Hf O O O O O O Hf Hf O Ti O O Ti O O O O O O O O O Ti Ti Ta O O Ti O O Ta O Ti O", "tags": "0001010000110101000111100111100111110110010100100001100100011101111000111121211111212121212121111122121121212222111221222221121112212212122212221111111111111111111111111", "positions_angstrom": [[9.522, 5.212, 6.388], [1.116, 10.161, 7.598], [8.882, 2.516, 6.381], [2.39, 1.178, 12.367], [2.77, 6.05, 5.555], [8.402, 2.81, 12.529], [8.828, 3.955, 5.604], [6.67, 3.954, 8.954], [2.35, 8.626, 5.673], [1.227, 9.735, 6.008], [7.317, 5.698, 15.575], [9.786, 4.406, 13.996], [7.623, 1.512, 6.114], [4.512, 8.328, 9.991], [9.323, 7.994, 6.327], [3.298, 4.433, 9.143], [2.025, 3.406, 5.293], [4.542, 7.228, 8.838], [2.175, 1.933, 7.343], [1.828, 1.739, 13.784], [8.562, 1.133, 10.56], [0.646, 1.946, 9.35], [1.933, 0.646, 15.072], [5.944, 7.46, 8.02], [6.15, 8.318, 6.64], [6.087, 8.078, 12.073], [10.202, 4.721, 17.038], [9.673, 7.825, 9.449], [4.449, 10.267, 11.558], [8.635, 5.38, 7.755], [1.447, 2.0, 5.886], [6.807, 9.717, 10.253], [6.283, 2.172, 10.952], [0.961, 9.862, 15.583], [9.922, 3.175, 12.972], [0.44, 3.411, 10.093], [1.71, 0.561, 5.165], [4.249, 3.154, 9.534], [7.429, 0.402, 12.858], [3.375, 7.465, 6.123], [9.518, 6.581, 5.545], [7.603, 1.619, 11.794], [7.717, 8.217, 6.22], [4.192, 5.771, 9.503], [3.365, 7.484, 7.749], [2.111, 4.739, 6.269], [2.849, 0.016, 11.341], [8.258, 4.146, 8.73], [6.875, 0.624, 7.28], [3.033, 4.495, 7.564], [9.944, 7.774, 7.833], [9.368, 8.606, 18.779], [0.41, 3.372, 11.708], [5.924, 9.937, 6.732], [8.842, 2.826, 7.979], [9.554, 9.407, 9.823], [4.935, 7.755, 5.668], [0.576, 4.932, 6.767], [10.242, 9.147, 5.639], [2.572, 0.32, 9.742], [8.234, 10.311, 9.717], [5.791, 2.653, 9.462], [5.98, 1.523, 8.272], [0.298, 7.423, 10.597], [5.474, 9.14, 11.005], [9.471, 4.165, 9.857], [0.208, 10.345, 16.94], [1.67, 0.915, 8.496], [10.326, 1.927, 6.009], [8.086, 10.448, 8.125], [1.815, 4.284, 9.797], [1.99, 9.217, 11.889], [6.645, 5.079, 18.37], [4.73, 0.94, 15.213], [1.419, 4.733, 23.83], [10.266, 10.349, 19.05], [8.424, 6.178, 22.3], [2.274, 8.971, 16.119], [8.455, 0.438, 20.128], [3.259, 7.132, 16.474], [0.974, 3.854, 16.61], [7.037, 7.726, 17.607], [6.668, 2.342, 21.824], [10.355, 3.165, 19.818], [1.413, 2.289, 23.767], [3.041, 10.5, 18.669], [3.168, 3.585, 23.406], [1.154, 8.935, 19.82], [6.669, 3.592, 23.411], [7.878, 0.388, 17.506], [4.922, 9.983, 23.827], [3.14, 2.05, 19.533], [10.166, 7.585, 21.809], [3.184, 8.93, 19.859], [8.518, 3.725, 20.239], [1.219, 1.214, 20.164], [3.469, 0.45, 16.698], [2.883, 4.027, 15.956], [6.672, 10.312, 22.013], [8.425, 9.99, 23.824], [6.566, 3.729, 19.946], [3.172, 5.056, 22.015], [5.013, 6.171, 20.215], [6.57, 0.335, 19.229], [10.169, 10.311, 22.003], [4.427, 3.672, 19.772], [3.167, 2.335, 21.819], [9.975, 1.886, 18.341], [4.922, 0.926, 22.304], [10.172, 8.839, 23.393], [1.42, 0.923, 22.292], [10.161, 2.339, 21.813], [3.187, 5.325, 17.587], [3.352, 7.548, 18.556], [8.351, 6.539, 20.22], [8.42, 2.297, 23.776], [4.922, 6.174, 22.303], [1.532, 6.281, 20.259], [3.174, 8.837, 23.397], [6.682, 7.59, 21.818], [3.176, 7.583, 21.814], [3.174, 10.308, 22.006], [4.916, 4.735, 23.835], [0.16, 9.402, 14.239], [10.262, 5.197, 18.618], [1.422, 7.542, 23.762], [4.867, 1.021, 20.239], [3.192, 5.317, 19.514], [10.231, 7.117, 19.666], [8.432, 7.546, 23.775], [6.671, 5.062, 22.021], [6.617, 2.312, 18.684], [8.42, 0.93, 22.298], [1.421, 6.169, 22.296], [6.573, 7.251, 19.497], [4.915, 2.292, 23.78], [1.852, 3.7, 19.681], [4.927, 7.543, 23.773], [8.422, 4.74, 23.831], [10.171, 5.056, 22.01], [5.589, 8.991, 19.701], [6.677, 8.84, 23.403], [10.168, 3.586, 23.402], [1.423, 9.983, 23.817], [6.845, 7.626, 15.865], [6.809, 9.523, 15.141], [5.026, 7.506, 15.792], [9.35, 6.131, 14.415], [2.665, 5.839, 15.178], [10.015, 6.06, 16.136], [0.22, 1.966, 13.731], [8.306, 7.116, 9.998], [5.367, 0.075, 17.439], [0.38, 6.839, 13.427], [8.463, 7.89, 14.758], [8.162, 6.105, 12.78], [8.874, 0.684, 15.139], [6.311, 0.632, 15.937], [8.872, 1.662, 16.748], [0.389, 8.277, 12.333], [2.669, 2.984, 14.277], [7.124, 2.362, 15.999], [8.404, 9.797, 14.11], [8.869, 3.739, 16.876], [5.033, 4.085, 16.124], [6.77, 4.239, 16.634], [9.022, 8.773, 12.344], [7.77, 7.404, 11.756], [3.162, 2.258, 17.43]]}, "structure_after_r2SCAN": {"cell_angstrom": [10.5, 10.5, 29.0], "elements": "Si O Si O O O O O O Si O O O O Si Si O Si O Si O O O O Si O Si Si O O Si O O Si Si Si O O O Si O Si O O O Si Si Si Si O O O O O O O O O O O Si Si O O Si O O Si O O O O O O O Hf Hf O O Hf O O O Hf O O Hf O Hf O O Hf O Hf O O Hf Hf O O Hf O O Hf O O O O Hf Hf Hf O O O O O Hf O Hf O O O O O O O O Hf Hf O O O Hf Hf Hf O O O O O O Hf Hf O Ti O O Ti O O O O O O O O O Ti Ti Ta O O Ti O O Ta O Ti O", "tags": "0001010000110101000111100111100111110110010100100001100100011101111000111121211111212121212121111122121121212222111221222221121112212212122212221111111111111111111111111", "positions_angstrom": [[9.522, 5.212, 6.388], [1.116, 10.161, 7.598], [8.882, 2.516, 6.381], [2.335, 1.156, 12.187], [2.77, 6.05, 5.555], [8.379, 2.788, 12.494], [8.828, 3.955, 5.604], [6.67, 3.954, 8.954], [2.35, 8.626, 5.673], [1.227, 9.735, 6.008], [7.345, 5.665, 15.369], [9.792, 4.345, 13.953], [7.623, 1.512, 6.114], [4.533, 8.309, 10.006], [9.323, 7.994, 6.327], [3.294, 4.438, 9.139], [2.025, 3.406, 5.293], [4.542, 7.228, 8.838], [2.175, 1.933, 7.343], [1.821, 1.73, 13.603], [8.548, 1.144, 10.517], [0.659, 1.936, 9.359], [1.978, 0.623, 14.856], [5.944, 7.46, 8.02], [6.15, 8.318, 6.64], [6.111, 8.079, 12.091], [10.224, 4.733, 16.799], [9.672, 7.829, 9.428], [4.475, 10.267, 11.538], [8.635, 5.38, 7.755], [1.447, 2.0, 5.886], [6.821, 9.69, 10.232], [6.254, 2.177, 10.928], [1.026, 9.838, 15.373], [9.905, 3.133, 12.911], [0.445, 3.415, 10.07], [1.71, 0.561, 5.165], [4.237, 3.153, 9.511], [7.385, 0.378, 12.761], [3.375, 7.465, 6.123], [9.518, 6.581, 5.545], [7.574, 1.619, 11.736], [7.717, 8.217, 6.22], [4.186, 5.772, 9.498], [3.365, 7.484, 7.749], [2.111, 4.739, 6.269], [2.879, -0.034, 11.254], [8.258, 4.146, 8.73], [6.875, 0.624, 7.28], [3.033, 4.495, 7.564], [9.944, 7.774, 7.833], [9.378, 8.648, 18.495], [0.41, 3.372, 11.679], [5.924, 9.937, 6.732], [8.842, 2.826, 7.979], [9.582, 9.416, 9.8], [4.935, 7.755, 5.668], [0.576, 4.932, 6.767], [10.242, 9.147, 5.639], [2.633, 0.294, 9.666], [8.245, 10.297, 9.706], [5.775, 2.66, 9.44], [5.98, 1.523, 8.272], [0.32, 7.38, 10.506], [5.499, 9.129, 11.009], [9.474, 4.166, 9.849], [0.303, 10.322, 16.73], [1.67, 0.915, 8.496], [10.326, 1.927, 6.009], [8.086, 10.448, 8.125], [1.808, 4.296, 9.784], [2.049, 9.153, 11.789], [6.648, 5.13, 18.127], [4.745, 0.916, 14.907], [1.439, 4.784, 23.529], [10.282, 10.383, 18.784], [8.444, 6.23, 21.999], [2.336, 8.948, 15.86], [8.459, 0.491, 19.851], [3.302, 7.12, 16.172], [1.009, 3.876, 16.393], [7.056, 7.744, 17.335], [6.687, 2.394, 21.523], [10.37, 3.213, 19.526], [1.432, 2.341, 23.467], [3.092, 10.529, 18.416], [3.188, 3.637, 23.106], [1.163, 8.975, 19.549], [6.689, 3.644, 23.11], [7.917, 0.404, 17.26], [4.942, 10.035, 23.526], [3.163, 2.088, 19.251], [10.186, 7.636, 21.508], [3.175, 8.925, 19.572], [8.534, 3.766, 19.968], [1.243, 1.249, 19.87], [3.505, 0.467, 16.448], [2.906, 4.04, 15.698], [6.692, 10.364, 21.713], [8.445, 10.042, 23.524], [6.587, 3.735, 19.663], [3.192, 5.108, 21.714], [5.002, 6.253, 19.926], [6.588, 0.372, 18.928], [10.188, 10.363, 21.702], [4.451, 3.724, 19.49], [3.187, 2.387, 21.518], [9.982, 1.91, 18.066], [4.942, 0.978, 22.004], [10.192, 8.89, 23.092], [1.44, 0.975, 21.991], [10.18, 2.39, 21.512], [3.254, 5.345, 17.303], [3.355, 7.597, 18.233], [8.375, 6.58, 19.926], [8.44, 2.348, 23.475], [4.942, 6.226, 22.002], [1.562, 6.349, 19.959], [3.193, 8.889, 23.096], [6.702, 7.642, 21.517], [3.195, 7.635, 21.513], [3.194, 10.36, 21.705], [4.936, 4.787, 23.534], [0.193, 9.359, 14.062], [10.283, 5.184, 18.385], [1.441, 7.594, 23.462], [4.928, 1.111, 19.935], [3.207, 5.345, 19.229], [10.242, 7.163, 19.372], [8.451, 7.598, 23.474], [6.691, 5.114, 21.72], [6.651, 2.4, 18.308], [8.44, 0.982, 21.997], [1.441, 6.221, 21.995], [6.592, 7.274, 19.215], [4.935, 2.344, 23.48], [1.879, 3.742, 19.41], [4.947, 7.594, 23.472], [8.441, 4.792, 23.531], [10.19, 5.108, 21.71], [5.642, 9.042, 19.385], [6.697, 8.892, 23.102], [10.187, 3.638, 23.102], [1.443, 10.035, 23.517], [6.856, 7.589, 15.608], [6.836, 9.487, 14.948], [5.056, 7.467, 15.465], [9.344, 6.086, 14.237], [2.679, 5.83, 14.893], [10.034, 6.108, 15.961], [0.208, 1.913, 13.634], [8.295, 7.131, 9.954], [5.403, 0.133, 17.154], [0.395, 6.763, 13.28], [8.462, 7.842, 14.509], [8.175, 5.978, 12.625], [8.909, 0.626, 14.948], [6.325, 0.645, 15.625], [8.874, 1.694, 16.492], [0.435, 8.235, 12.235], [2.674, 2.979, 14.042], [7.174, 2.364, 15.681], [8.424, 9.748, 13.93], [8.883, 3.761, 16.646], [5.059, 4.052, 15.872], [6.782, 4.206, 16.427], [9.059, 8.741, 12.204], [7.777, 7.371, 11.713], [3.197, 2.273, 17.153]]}, "run_times": ["melt and quench of 2 cells with the learned potential PET-MAD, 64 runs (169 atoms): 2,321 to 8,262 s each on 4 vCPUs (AMD EPYC, Intel Xeon).", "r²SCAN relaxation, 128 runs (169 atoms): 108 to 1,834 s each on 16 vCPUs (AMD EPYC, Intel Xeon).", "HSE06 single point, 4 runs (169 atoms): 456 to 996 s each on 16 vCPUs (AMD EPYC, Intel Xeon)."]}